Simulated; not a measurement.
{"formula": "Cs2PdPt3O6", "space_group": "R-3m", "property": "refractive index and optical absorption", "method": {"name": "r²SCAN by independent particles, moved to HSE06's gap, without excitons, local fields, phonons or spin–orbit coupling", "program": "dft", "known_error": "In our tests on 54 crystals with direct gaps over 1.2 eV, it missed the refractive index measured below the gap by 3% on average, while Abbe numbers were about a quarter too high, and absorption near the edge was often only half the measured."}, "notes": ["The onsets share the error of HSE06's gap. We have no test on such crystals, and in our tests on nine compounds of Pd, Pt or Ir without moments, none an oxide, fluoride or chloride, HSE06 missed the measured gap by 0.3 eV on average, either way.", "Coordinates of k are in the reciprocal axes of the conventional cell.", "The remaining notes are on the crystal's structure and ground state.", "With spin–orbit coupling a gap in r²SCAN is usually too narrow, so it needn't be nearer the real one than the gap without."], "caution": "Some of these results are doubtful; see the notes after them.", "values": {"refractive_index_at_long_wavelengths": 2.52, "electronic_permittivity": 6.36, "refractive_index_at_589_nm": 1.8, "refractive_index_at_589_nm_by_polarisation": {"across c": 1.71, "along c": 2.05}, "birefringence_at_long_wavelengths": 0.645, "birefringence_at_589_nm": 0.338, "abbe_number": null, "onset_of_direct_absorption_at_1_per_μm_eV": 1.46, "onset_above_band_gap_eV": 0.33, "onset_of_direct_absorption_at_10_per_μm_eV": 1.62, "direct_absorption_at_589_nm_per_μm": 10, "efficiency_of_an_ideal_solar_cell_0.5_μm_thick_by_direct_absorption_percent": 22.5}, "structure": {"cell": {"a": 6.264, "c": 19.402}, "sites": [["Cs", "6c", 0, 0, 0.1791], ["Pd", "3a", 0, 0, 0], ["Pt", "9e", 0.5, 0, 0], ["O", "18h", 0.1652, 0.8348, 0.6174]], "relaxed_in": "r²SCAN", "starting_structure": "a calculated one, made by putting other elements into a structure from the Materials Project or the Crystallography Open Database and relaxing it with the learned potential PET-OMat"}, "ground_state": {"method": "r²SCAN", "program": "dft", "energy_above_hull_meV_per_atom": 66, "magnetic_order": "none"}, "notes_on_the_results": {"notes": ["Every transition is moved up by 0.84 eV, which makes the least direct gap 1.44 eV, as in HSE06. The band gap in HSE06 is 1.13 eV, and without phonons nothing is absorbed between the two.", "The transition across r²SCAN's least direct gap, at the zone-boundary point k = (0, 0.5, 1), is forbidden or nearly so: its Kane energy 2|p|²/m is under 0.01 eV. No transition at that point up to 3.0 eV higher has a mean Kane energy of 1 eV.", "Some polarisation reaches 1 per μm at 1.45 eV, and at 1.64 eV all of them do, a spread of 0.19 eV. By axis, it is first reached at 1.45 eV across c and 1.64 eV along c.", "Up to 8 eV, the mean ε₂, smoothed by 0.1 eV, has 5 peaks, of which the lowest in energy and the most prominent are 4.7 at 2.0 eV, 4.4 at 2.9 eV, 9.3 at 4.8 eV and 5.3 at 7.4 eV.", "Light of 589 nm lies above the direct gap, so the index there is the real part of a complex one, which we haven't tested and which can change fast with the wavelength. The mean index doesn't rise from 656 nm to 486, where it is 3.01 and 2.92, so it has no Abbe number.", "Sunlight (AM1.5G) offers 43.2 mA/cm² above the band gap of 1.13 eV, of which a film 500 nm thick on a mirror, with no reflection at its front, absorbs 29.5 by direct transitions. With only the radiative loss of a perfect absorber with that gap, a film's efficiency would be 22.5%. With so indirect a gap a real film also absorbs with a phonon's help, as silicon does, and could be far more efficient. That is as uncertain as the absorption near the edge.", "The shift exceeds the gap that it corrects, so the strength of the absorption near the edge is uncertain. If p, d or f levels of Pt form a band edge, spin–orbit coupling mixes them, which can brighten a weak or forbidden transition, though not one that parity forbids, and can shrink the spread between polarisations.", "Spin–orbit coupling, which is left out, narrows the least direct gap by 0.13 eV, and may move the onsets by as much. A solar cell's efficiency could be far from this one.", "The remaining notes are on the crystal's structure and ground state.", "In r²SCAN, a gap as narrow as this crystal's is often half the real one, or less."]}, "run_times": {"this_property": ["HSE06 single point with band energies (12 atoms, 108 k-points, bands at 3 k-points): 37 s on 16 vCPUs (Intel Xeon).", "r²SCAN single point with independent-particle optics (12 atoms, 196 k-points, 127 bands, k·p interpolation between the k-points): 72 s on 4 vCPUs (Intel Xeon).", "r²SCAN single point with independent-particle optics (12 atoms, 196 k-points, 1 k-point for the optics, 37 empty bands): 24 s on 4 vCPUs (Intel Xeon).", "Together these used 16 vCPU-minutes."]}}